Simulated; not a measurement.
{"formula": "ZnFeSn2O6", "space_group": "P1", "property": "dielectric response", "method": {"name": "r²SCAN+U (U = 2.5 eV on Fe) finite displacements for the vibrations and the Born charges, by forces and Berry phases, and HSE06 perturbation theory for the electronic permittivity, at 0 K, in its magnetic order", "program": "dft", "known_error": "In our tests of this method on magnetic insulators in which HSE06 gave a value, most of them with a U, the electronic permittivity was typically 5% from the measured one (12 crystals, whose mean errors reached 10%), and the static one typically 7% (15, many measured at room temperature, whose mean errors reached 21%)."}, "notes": ["Perturbation theory here doesn't take r²SCAN with spin, so the electronic permittivity is HSE06's, on the same structure.", "The indices and the reflectance, at normal incidence, hold well below the gap and above the vibrations, and the polarisability is by Clausius and Mossotti's relation. A single permittivity is a mean over directions, and the single index and the reflectance follow from the mean electronic permittivity. The principal indices are listed lowest first, and the birefringence is their spread.", "Tensors have x along a and y in the plane of a and b, and a Born tensor is that of the atom at its site's listed position, with a row for each direction of the field. An element's sites are numbered in the structure's order.", "The listed frequencies are harmonic, at Γ and transverse, with each degenerate set given once. Stability away from Γ wasn't calculated.", "The static permittivity is for a cell that keeps its shape, so it leaves out any part from a piezoelectric strain.", "The values leave out spin–orbit coupling.", "The remaining notes are on the crystal's structure and ground state.", "In our tests on oxides, the gap in r²SCAN with a U missed measured ones by 0.5 eV on average, and was about as often too wide as too narrow.", "r²SCAN+U can choose the wrong magnetic order, or give one to a crystal that really has none.", "With a U, an order of the d orbitals can distort a crystal far more than it really does."], "caution": "Some of these results are doubtful; see the notes after them.", "values": {"static_permittivity": 12.7, "electronic_permittivity": 4.05, "ionic_permittivity": 8.69, "refractive_index": 2.01, "principal_refractive_indices": [1.976, 2.026, 2.036], "birefringence": 0.061, "reflectance_below_the_gap": 0.113, "electronic_polarisability_Å3_per_formula_unit": 14.0, "static_permittivity_tensor": [[11.3, 0.2, 0.9], [0.2, 11.3, 0.3], [0.9, 0.3, 15.6]], "electronic_permittivity_tensor": [[4.14, 0.02, 0.02], [0.02, 4.11, -0.01], [0.02, -0.01, 3.91]], "born_charges_e": [{"site": "Zn", "mean": 2.48, "tensor": [[2.48, 0.05, -0.01], [0, 2.42, 0], [-0.02, 0, 2.55]]}, {"site": "Fe", "mean": 2.42, "tensor": [[2.51, 0.12, -0.15], [0, 2.25, 0.04], [-0.18, 0.04, 2.51]]}, {"site": "Sn1", "mean": 3.97, "tensor": [[4.12, 0, 0.01], [0.05, 4.18, 0.03], [0, 0.01, 3.62]]}, {"site": "Sn2", "mean": 3.98, "tensor": [[4.2, -0.01, -0.04], [-0.01, 4.21, 0], [-0.01, 0.02, 3.53]]}, {"site": "O1", "mean": -2.18, "tensor": [[-2.14, -0.02, 0.42], [0, -2.4, 0.06], [0.52, 0.15, -2.01]]}, {"site": "O2", "mean": -2.11, "tensor": [[-2.01, 0.08, 0.33], [0.05, -2.34, 0.07], [0.42, 0.24, -1.97]]}, {"site": "O3", "mean": -2.18, "tensor": [[-2.32, 0.12, -0.04], [0.17, -2.08, -0.4], [0.07, -0.5, -2.14]]}, {"site": "O4", "mean": -2.12, "tensor": [[-2.26, -0.27, -0.18], [-0.21, -2.1, 0.29], [-0.39, 0.26, -1.98]]}, {"site": "O5", "mean": -2.12, "tensor": [[-2.26, -0.2, -0.25], [-0.19, -2.08, 0.29], [-0.4, 0.27, -2.02]]}, {"site": "O6", "mean": -2.16, "tensor": [[-2.32, 0.13, -0.08], [0.13, -2.06, -0.39], [-0.02, -0.49, -2.1]]}], "infrared_active_frequencies_cm-1": [117, 160, 164, 175, 187, 197, 212, 233, 246, 285, 294, 310, 319, 330, 378, 412, 418, 440, 466, 486, 515, 522, 534, 595, 607, 612, 634], "permittivity_that_each_adds": [0.44, 0.27, 0.88, 0.11, 0.08, 0.41, 1.07, 0.02, 0.04, 0.05, 0.1, 1.07, 0.78, 0.74, 0.04, 0.05, 0.39, 0.51, 0.64, 0.55, 0.21, 0.21, 0.01, 0.01, 0.0, 0.0, 0.0], "other_optical_frequencies_cm-1": [], "highest_polar_longitudinal_frequency_cm-1": 671}, "structure": {"cell": {"a": 5.286, "b": 5.332, "c": 5.591, "alpha": 91.9, "beta": 116.69, "gamma": 119.45}, "sites": [["Zn", "1a", 0, 0, 0], ["Fe", "1a", 0.4547, 0.7175, 0.178], ["Sn", "1a", 0.0335, 0.5078, 0.5464], ["Sn", "1a", 0.4326, 0.2068, 0.645], ["O", "1a", 0.2329, 0.797, 0.3567], ["O", "1a", 0.2347, 0.9177, 0.8388], ["O", "1a", 0.527, 0.601, 0.8465], ["O", "1a", 0.5495, 0.4022, 0.3572], ["O", "1a", 0.9176, 0.3042, 0.8366], ["O", "1a", 0.9525, 0.1221, 0.3519]], "relaxed_in": "r²SCAN+U (U = 2.5 eV on Fe)", "starting_structure": "a calculated one, made by putting other elements into a structure from the Materials Project or the Crystallography Open Database and relaxing it with the learned potential PET-OMat"}, "ground_state": {"method": "r²SCAN+U", "program": "dft", "energy_above_hull_meV_per_atom": 42, "magnetic_order": "antiferromagnetic", "kind_of_order_is_decided_in_this_method": false}, "notes_on_the_results": {"notes": ["Of the 8.69 that the ions add to the mean permittivity, 1.07 comes from the vibration at 212 cm⁻¹ (kinetic energy 58% Fe, 19% O and 19% Sn), 1.07 from that at 310 cm⁻¹ (87% O) and 0.88 from that at 164 cm⁻¹ (54% Sn, 34% Zn and 12% O). The lowest vibration that adds 0.1 or more is at 117 cm⁻¹ (50% Zn, 32% Sn and 14% Fe), and adds 0.44. The polar vibrations' mean frequency, weighted by what each adds and taken over inverse squares, is 236 cm⁻¹.", "The lowest optical vibration's kinetic energy is 50% Zn, 32% Sn and 14% Fe, and the highest one's 99% O.", "Where the gap without exact exchange is narrow or closed, as it is here, HSE06's electronic permittivity can be far off.", "For comparison, the crystal was relaxed again and calculated wholly in PBEsol, with a U of 3.5 eV on Fe. Its volume there is 0.1% smaller. Its gap on the k-mesh is then 0.40 eV. That gives a mean electronic permittivity of 4.99 and a static one of 14.3, with the lowest vibration at 113 cm⁻¹. That relaxation, and any run in PBEsol with phonons or Berry phases, count in this record's times, but not in its values.", "The remaining notes are on the crystal's structure and ground state.", "The crystal's relaxation began in space group R3 with 10 atoms in the primitive cell, and didn't keep that symmetry.", "The lowest calculated mixture of competing phases rests on the fitted energy of Fe, with which that metal's compounds are usually off by 0.1 eV for each of its atoms, and seldom by over 0.3. Alloys and other metal-rich compounds of Fe are left out in r²SCAN+U, and one of them might lower the mixture.", "The magnetic order is undecided, since the lowest states are too close to rank with confidence.", "The gap depends on the order: in r²SCAN+U and on the same k-points, another state, with a net moment of 4.0 μB per formula unit, has a gap that is 0.08 eV narrower."]}, "run_times": {"this_property": ["r²SCAN+U finite-difference Γ-point phonons with their ground state (20 atoms, 168 k-points, spin-polarised): 39 min on 16 vCPUs (AMD EPYC).", "r²SCAN+U single point with Berry-phase polarisation, 61 runs (20 atoms, 196 k-points, spin-polarised): 55 s to 1.9 min each on 16 vCPUs (AMD EPYC), summing to 80 min.", "HSE06 single point (20 atoms, 32 k-points, spin-polarised): 11 min on 16 vCPUs (AMD EPYC).", "HSE06 DFPT permittivity and Born charges with their ground state (20 atoms, 32 k-points, spin-polarised): 56 min on 32 vCPUs (AMD EPYC).", "PBEsol+U single point, 4 runs (20 atoms, spin-polarised): from 15 s (60 k-points) to 56 s (168 k-points) on 16 vCPUs (AMD EPYC), summing to 2.3 min.", "PBEsol+U single point, 2 runs (20 atoms, 24 k-points, spin-polarised, light settings): 17 to 22 s each on 4 vCPUs (AMD EPYC).", "PBEsol+U search for the lowest filling of the orbitals, 2 runs (20 atoms, 12 k-points, spin-polarised, light settings): 21 to 22 s each on 4 vCPUs (AMD EPYC).", "PBEsol+U relaxation (20 atoms, 96 k-points, spin-polarised, 6 steps): 48 s on 16 vCPUs (AMD EPYC).", "PBEsol+U single point with band energies, 2 runs (20 atoms, 168 k-points, spin-polarised): 41 s (bands at 37 k-points) and 80 s (bands at 285 k-points) on 16 vCPUs (AMD EPYC).", "PBEsol+U DFPT Γ-point phonons, permittivity and Born charges with their ground state (20 atoms, 168 k-points, 600-point k-mesh for the field's response in a reduced basis, spin-polarised): 3.5 h on 32 vCPUs (Intel Xeon).", "Together these used 180 vCPU-hours."]}}